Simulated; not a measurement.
{"material": "amorphous LaTaO₄ on 4H-SiC", "family": "amorphous insulators on GaN and silicon carbide", "design": {"channel": "4H-SiC", "host": "La", "guest": "Ta", "share": 0.5, "nitrogen": 0}, "what": "one cell of amorphous LaTaO₄", "formula": "La16Ta16O64", "method": "Quenched from the melt with the learned potential PET-MAD, which also gave the vibrations, and relaxed with its cell in r²SCAN (our DFT code). The gap with vibrations is from one snapshot, so its difference from the gap at rest is noisy. A gap is at Γ. It passes over one filled level for every 20 anions, and up to as many empty ones that are spread over fewer than ten atoms. The optical permittivity is from r²SCAN in VASP.", "check_against_measurements": {"summary": "Barriers for holes were compared with 18 photoemission values from three groups, mostly of simple oxides on GaN. A change of insulator within one group's values was 0.63 eV off, against 1.03 eV for predicting no change, but among the metal oxides alone it was hardly better than predicting no change. Barriers for electrons failed the same check (1.6 eV off, no better than no change), and oxynitrides, the interface's own dipole and the other properties are unchecked.", "properties": {"barrier for holes": {"bar": "missed, with an error in a change of 0.63 eV, where 0.5 was allowed and predicting no change gives 1.03", "least_change_taken_as_resolved": "0.65 eV"}}, "failed": {"barrier for electrons": "an error in a change of 1.63 eV, against a bar of 0.50 and 1.60 for predicting no change"}}, "known_limit": "Against 12 measured cases on GaN and SiC, ten of this method's conduction edges were within about 0.8 eV, as often high as low. MgO's was about 3 eV too low, and that of an oxide of Al and Ti 1.5 eV too high. So a change in the barrier for electrons between insulators was no better than predicting none.", "caveats": ["By our own rule, a cell is partly crystallised if its cations' strongest Bragg peak is over half a perfect crystal's. Glassy ones have 0.15 to 0.4 of it, and some lie between.", "The hybrid's gaps of these glasses can miss those of real films by about 2 eV either way. Silica's is 9.9 eV against a measured 8.9 (Afanas'ev and Stesmans, 2000), and MgO's barriers on GaN are 2.3 eV for holes and 0.1 for electrons, against a measured 1.2 and 2.8 (Supardan and colleagues, 2019)."], "quench_ps": 14.4, "partly_crystallised": false, "density_g_cm3": 6.875, "optical_permittivity_zz": 4.022, "gap_ev": {"r2scan": 4.165, "hse06": 5.245, "dielectric_dependent_pbe0": 6.0, "dielectric_dependent_pbe0_with_vibrations": 5.61}, "cations": {"La": {"anions_around": 7.25, "median_bond_angstrom": 2.517}, "Ta": {"anions_around": 5.75, "median_bond_angstrom": 1.965}}, "largest_force_left_ev_angstrom": 0.021, "structure_from_learned_potential": {"lattice_angstrom": [[11.402, 0.0, 0.0], [0.0, 11.402, 0.0], [0.0, 0.0, 11.402]], "sites_fractional": [["O", 0.2701, 0.2712, 0.1247], ["Ta", 0.1832, 0.9722, 0.6284], ["O", 0.1152, 0.5033, 0.0638], ["O", 0.8102, 0.3912, 0.1581], ["Ta", 0.8907, 0.802, 0.0998], ["Ta", 0.5674, 0.2465, 0.2793], ["O", 0.1219, 0.2477, 0.4313], ["O", 0.9675, 0.8801, 0.2427], ["O", 0.8755, 0.9459, 0.8067], ["O", 0.7567, 0.6909, 0.4233], ["La", 0.01, 0.5738, 0.8874], ["O", 0.8866, 0.6636, 0.2044], ["Ta", 0.2164, 0.2296, 0.2943], ["O", 0.7487, 0.8471, 0.2051], ["Ta", 0.6431, 0.4822, 0.7674], ["La", 0.3742, 0.9734, 0.1559], ["La", 0.8999, 0.6028, 0.5629], ["O", 0.2086, 0.0707, 0.2681], ["La", 0.0462, 0.012, 0.926], ["O", 0.6545, 0.1311, 0.6535], ["O", 0.2901, 0.007, 0.5078], ["La", 0.0799, 0.5575, 0.2585], ["O", 0.5477, 0.4123, 0.305], ["O", 0.0561, 0.1773, 0.0347], ["O", 0.297, 0.5568, 0.3272], ["O", 0.5869, 0.2754, 0.1019], ["O", 0.8389, 0.214, 0.5217], ["O", 0.026, 0.7594, 0.0069], ["O", 0.7706, 0.2333, 0.9307], ["O", 0.0873, 0.3339, 0.2252], ["La", 0.7001, 0.0333, 0.1135], ["O", 0.3808, 0.8224, 0.9212], ["O", 0.1978, 0.8049, 0.5693], ["O", 0.199, 0.6719, 0.889], ["O", 0.7343, 0.8404, 0.652], ["O", 0.9737, 0.1775, 0.771], ["O", 0.9801, 0.7564, 0.4377], ["O", 0.5694, 0.2309, 0.4598], ["Ta", 0.2122, 0.7545, 0.0401], ["Ta", 0.1221, 0.3282, 0.0435], ["La", 0.844, 0.0206, 0.6072], ["La", 0.4231, 0.1322, 0.5925], ["O", 0.4473, 0.944, 0.7134], ["O", 0.7434, 0.4159, 0.455], ["O", 0.549, 0.6787, 0.227], ["Ta", 0.8432, 0.816, 0.3519], ["O", 0.1018, 0.6046, 0.6826], ["Ta", 0.2125, 0.7172, 0.716], ["Ta", 0.4763, 0.9462, 0.8781], ["O", 0.1613, 0.8798, 0.7744], ["O", 0.5379, 0.5839, 0.8283], ["O", 0.6082, 0.8198, 0.8391], ["O", 0.2217, 0.1138, 0.7082], ["O", 0.5825, 0.3468, 0.8827], ["O", 0.3458, 0.8362, 0.3223], ["Ta", 0.6961, 0.2955, 0.5501], ["La", 0.5404, 0.7457, 0.6398], ["O", 0.3207, 0.3181, 0.596], ["O", 0.6327, 0.0529, 0.8969], ["O", 0.7496, 0.3147, 0.7216], ["La", 0.5487, 0.7031, 0.0142], ["O", 0.705, 0.589, 0.6614], ["O", 0.774, 0.4682, 0.8863], ["O", 0.4736, 0.1848, 0.7855], ["O", 0.0453, 0.0037, 0.5511], ["O", 0.3895, 0.0644, 0.9626], ["La", 0.4174, 0.4426, 0.4722], ["O", 0.4764, 0.6513, 0.4499], ["O", 0.8808, 0.9632, 0.0432], ["O", 0.9719, 0.3731, 0.9538], ["O", 0.5475, 0.9124, 0.0561], ["O", 0.2004, 0.9155, 0.0442], ["O", 0.8914, 0.6959, 0.7675], ["Ta", 0.7068, 0.381, 0.0328], ["O", 0.5108, 0.0972, 0.2334], ["La", 0.1368, 0.2886, 0.6415], ["O", 0.6293, 0.5155, 0.072], ["Ta", 0.7844, 0.8122, 0.8088], ["O", 0.8012, 0.9519, 0.4258], ["O", 0.3566, 0.7071, 0.1153], ["O", 0.2111, 0.3332, 0.9026], ["O", 0.7227, 0.2003, 0.2793], ["Ta", 0.4027, 0.6845, 0.3028], ["La", 0.1384, 0.8807, 0.3609], ["Ta", 0.6354, 0.1916, 0.8093], ["La", 0.3957, 0.2706, 0.9588], ["O", 0.7803, 0.7491, 0.9779], ["La", 0.9128, 0.2976, 0.3428], ["O", 0.1537, 0.735, 0.1971], ["O", 0.3666, 0.265, 0.3488], ["O", 0.965, 0.4798, 0.4077], ["O", 0.9634, 0.4174, 0.7192], ["La", 0.7042, 0.5542, 0.2785], ["O", 0.3584, 0.6605, 0.6811], ["Ta", 0.8955, 0.3089, 0.8232], ["O", 0.57, 0.3939, 0.6349]]}, "structure_after_r2scan": {"lattice_angstrom": [[11.511, 0.26, -0.105], [0.26, 11.414, -0.11], [-0.105, -0.11, 11.298]], "sites_fractional": [["O", 0.2714, 0.2697, 0.1283], ["Ta", 0.1906, 0.9743, 0.6338], ["O", 0.1188, 0.5092, 0.0722], ["O", 0.8015, 0.3901, 0.1652], ["Ta", 0.8876, 0.801, 0.1012], ["Ta", 0.5632, 0.2474, 0.2792], ["O", 0.1148, 0.2388, 0.4292], ["O", 0.968, 0.8766, 0.2475], ["O", 0.879, 0.9413, 0.807], ["O", 0.7588, 0.6915, 0.4229], ["La", 0.0276, 0.566, 0.8813], ["O", 0.8859, 0.6656, 0.2106], ["Ta", 0.2148, 0.2266, 0.2959], ["O", 0.7492, 0.8516, 0.2052], ["Ta", 0.642, 0.4825, 0.7663], ["La", 0.372, 0.9718, 0.1473], ["La", 0.8986, 0.6042, 0.568], ["O", 0.211, 0.0677, 0.2642], ["La", 0.0433, 0.0096, 0.9298], ["O", 0.6606, 0.1327, 0.6517], ["O", 0.2898, 0.0064, 0.5083], ["La", 0.0754, 0.5601, 0.2718], ["O", 0.5342, 0.4125, 0.3052], ["O", 0.0673, 0.1785, 0.0315], ["O", 0.2955, 0.5632, 0.331], ["O", 0.585, 0.2784, 0.099], ["O", 0.8403, 0.2105, 0.5201], ["O", 0.0234, 0.7477, 0.0114], ["O", 0.7719, 0.2348, 0.9311], ["O", 0.0859, 0.3367, 0.227], ["La", 0.6962, 0.0351, 0.1135], ["O", 0.399, 0.8246, 0.8972], ["O", 0.2057, 0.8054, 0.5686], ["O", 0.2072, 0.6696, 0.8882], ["O", 0.745, 0.8322, 0.6457], ["O", 0.9718, 0.1771, 0.7766], ["O", 0.9834, 0.7486, 0.4398], ["O", 0.571, 0.2267, 0.4572], ["Ta", 0.2016, 0.7412, 0.0498], ["Ta", 0.1235, 0.331, 0.0478], ["La", 0.8478, 0.0187, 0.6087], ["La", 0.4171, 0.1392, 0.5848], ["O", 0.4549, 0.949, 0.7004], ["O", 0.7396, 0.4098, 0.4494], ["O", 0.5458, 0.6871, 0.2246], ["Ta", 0.8463, 0.8105, 0.3533], ["O", 0.1085, 0.6063, 0.6771], ["Ta", 0.2197, 0.7132, 0.7135], ["Ta", 0.4813, 0.9536, 0.8686], ["O", 0.1679, 0.8798, 0.7755], ["O", 0.5378, 0.5923, 0.8234], ["O", 0.6173, 0.8251, 0.8312], ["O", 0.2246, 0.1177, 0.7115], ["O", 0.5797, 0.3505, 0.8797], ["O", 0.3461, 0.8393, 0.3194], ["Ta", 0.6956, 0.293, 0.5476], ["La", 0.5411, 0.7452, 0.6403], ["O", 0.3081, 0.3253, 0.5981], ["O", 0.6352, 0.0564, 0.8965], ["O", 0.7494, 0.316, 0.7205], ["La", 0.5516, 0.7097, 0.0083], ["O", 0.7055, 0.5849, 0.662], ["O", 0.7688, 0.4646, 0.8896], ["O", 0.4754, 0.1855, 0.782], ["O", 0.0498, 0.0064, 0.5587], ["O", 0.3852, 0.0671, 0.9566], ["La", 0.4054, 0.4528, 0.4806], ["O", 0.4815, 0.6505, 0.4454], ["O", 0.8833, 0.9624, 0.048], ["O", 0.9711, 0.3772, 0.9612], ["O", 0.5466, 0.9168, 0.0497], ["O", 0.2001, 0.9014, 0.0424], ["O", 0.8945, 0.6858, 0.7737], ["Ta", 0.7006, 0.3807, 0.035], ["O", 0.5014, 0.1061, 0.2228], ["La", 0.1273, 0.2874, 0.6378], ["O", 0.6218, 0.5184, 0.0732], ["Ta", 0.789, 0.8109, 0.8059], ["O", 0.8034, 0.949, 0.4281], ["O", 0.3551, 0.7039, 0.1094], ["O", 0.2093, 0.3448, 0.9068], ["O", 0.7181, 0.1954, 0.2759], ["Ta", 0.4005, 0.6857, 0.299], ["La", 0.1388, 0.8845, 0.3649], ["Ta", 0.6365, 0.1935, 0.8082], ["La", 0.3945, 0.2725, 0.9576], ["O", 0.7799, 0.7529, 0.978], ["La", 0.9097, 0.2975, 0.3439], ["O", 0.1554, 0.7321, 0.2108], ["O", 0.358, 0.2633, 0.3623], ["O", 0.9678, 0.4732, 0.4194], ["O", 0.9628, 0.4164, 0.7235], ["La", 0.6913, 0.5539, 0.2849], ["O", 0.3609, 0.6472, 0.6687], ["Ta", 0.8932, 0.3124, 0.8286], ["O", 0.5684, 0.3969, 0.6307]]}, "run_times": ["r²SCAN and HSE06 on the channel's crystal in our DFT code (8 atoms): 8 s on 16 vCPUs (Intel Xeon).", "melt, quench and vibrations of the glass with PET-MAD, 6 runs (96 atoms): 707 to 2,110 s each on 4 vCPUs (AMD EPYC, Intel Xeon).", "r²SCAN relaxation of the glass in our DFT code, 6 runs (96 atoms): 249 to 568 s each on 16 vCPUs (AMD EPYC).", "levels of the glass in our DFT code, once with HSE06 and twice with dielectric-dependent PBE0, 6 runs (96 atoms): 239 to 573 s each on 16 vCPUs (AMD EPYC, Intel Xeon).", "melt and quench of the insulator on the channel with PET-MAD, 10 runs (270 atoms): 1,051 to 1,424 s each on 16 vCPUs (AMD EPYC).", "r²SCAN relaxation of the stack in our DFT code, 10 runs (366 atoms): 294 to 514 s each on 16 vCPUs (AMD EPYC, Intel Xeon)."]}